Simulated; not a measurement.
{"material": "amorphous Hf₀.₈Al₀.₂O₁.₉ on SiGe₃", "family": "amorphous insulators on silicon, germanium and other cubic channels", "design": {"channel": "SiGe3", "host": "Hf", "guest": "Al", "share": 0.2, "nitrogen": 0}, "what": "one periodic stack of amorphous Hf₀.₈Al₀.₂O₁.₉ and SiGe₃(001), with two interfaces", "formula": "Al8Hf32Ge64O92Si24", "method": "A stack is periodic, with two abrupt interfaces on SiGe₃(001), and has no native oxide, interlayer, hydrogen or fixed charge. The insulator has just enough extra anions to take the electrons of the faces' cut bonds. The channel is an unstrained, ordered cell of eight atoms, and not a random alloy. The insulator was melted and quenched between the faces by the learned potential PET-MAD, with every mass set to 25 u, under restraints that keep the channel whole, its back bonds free of anions, the anions apart and the film unpolarised. Then r²SCAN relaxed it for up to about eight steps at one k-point, with the channel's inner planes held, and lined up the two sides by the potentials at their atoms. The insulator's edges are medians over 6 cells of the glass alone, which PET-MAD quenched and r²SCAN relaxed. They are from PBE0 with 1/ε∞ of exact exchange, in one snapshot of PET-MAD's zero-point and 300 K vibrations. The channel's edges are HSE06's at r²SCAN's lattice, with the valence edge raised as spin–orbit coupling raises r²SCAN's. The code is our DFT code, but for the channel's lattice and spin–orbit shift and the glass's ε∞, which are VASP's.", "check_against_measurements": {"summary": "This method failed its check, against internal photoemission from one group on 12 channels and photoemission from seven groups on silicon. Between channels, a change in the insulator's conduction edge over the channel's valence edge was 0.68 eV off (root mean square), where 0.5 was allowed and predicting no change gives 0.70. A change of insulator was 0.69 eV off for electrons, against 0.64, and 0.87 for holes, against 0.92. Without silica, both were about twice as far off as predicting no change. Against internal photoemission, the conduction edges of insulators other than silica lay 0.5 eV too low on silicon, on average, and 0.5 eV too high on germanium. Barriers for holes were 0.7 eV too high on average, and Al₂O₃'s and HfO₂'s on silicon 0.9 to 2.3 eV too high. Nine of the alloy channels weren't compared, SiGe among them. The channel's gap, which the barrier for electrons subtracts, is unchecked, as are the density, the permittivity and the bonds.", "properties": {}}, "caveats": ["The potential feels no long-range field, and it sets where the ions near the interface end up, and so the interface's dipole. Melting eight pairs again in r²SCAN moved their mean barriers by up to 0.7 eV, and the standard errors leave that out.", "A stack has a gap if r²SCAN gives it over 0.3 eV at its one k-point. The others are averaged in, and the mean is unsound if they are the majority.", "By our own rule, a cell is partly crystallised if its cations' strongest Bragg peak is over half a perfect crystal's. Glassy ones have 0.15 to 0.4 of it, and some lie between.", "The hybrid's gaps of these glasses can miss those of real films by about 2 eV either way. Silica's is 9.9 eV against a measured 8.9 (Afanas'ev and Stesmans, 2000)."], "this_stack": {"electron_barrier_ev": 1.807, "hole_barrier_ev": 3.766, "r2scan_gap_at_one_k_point_ev": 1.119}, "mean_of_all_stacks": {"electron_barrier_ev": 2.418, "hole_barrier_ev": 3.154, "percent_with_a_gap": 100.0}, "partly_crystallised": false, "strongest_bragg_peak_of_the_cations": 0.269, "mean_atom_of_the_channel_faces": {"bonds_to_insulator_anions": 2.125, "bonds_to_insulator_cations": 0.062, "bonds_along_the_face": 0.0, "share_with_under_four_bonds": 0.0}, "largest_force_left_ev_angstrom": 0.114, "quench_ps": 13.8, "structure_from_learned_potential": {"lattice_angstrom": [[11.229, 0.0, 0.0], [0.0, 11.229, 0.0], [0.0, 0.0, 29.787]], "sites_fractional": [["Ge", 0.0257, 0.042, 0.472], ["Ge", 0.236, 0.255, 0.4781], ["Ge", 0.0812, 0.4986, 0.4845], ["Ge", 0.2416, 0.7494, 0.4679], ["Ge", 0.4574, 0.9585, 0.4807], ["Ge", 0.736, 0.2319, 0.4674], ["Ge", 0.514, 0.5, 0.466], ["Ge", 0.7609, 0.709, 0.4691], ["Ge", 0.3634, 0.1141, 0.428], ["Ge", 0.372, 0.6226, 0.4232], ["Ge", 0.8792, 0.1261, 0.4213], ["Ge", 0.9029, 0.5946, 0.4249], ["Si", 0.1385, 0.3769, 0.4205], ["Si", 0.1195, 0.8824, 0.4249], ["Si", 0.6265, 0.368, 0.4196], ["Si", 0.6275, 0.8701, 0.4336], ["Si", 0.2464, 0.996, 0.3776], ["Si", 0.2529, 0.5011, 0.3756], ["Si", 0.745, 0.994, 0.3807], ["Si", 0.7527, 0.4982, 0.3774], ["Ge", 0.0032, 0.2564, 0.3767], ["Ge", 0.9975, 0.7496, 0.3789], ["Ge", 0.4944, 0.2398, 0.3789], ["Ge", 0.506, 0.7537, 0.38], ["Ge", 0.1264, 0.1236, 0.3299], ["Ge", 0.3736, 0.3764, 0.3299], ["Ge", 0.1264, 0.6236, 0.3299], ["Ge", 0.3736, 0.8764, 0.3299], ["Ge", 0.6264, 0.1236, 0.3299], ["Ge", 0.8736, 0.3764, 0.3299], ["Ge", 0.6264, 0.6236, 0.3299], ["Ge", 0.8736, 0.8764, 0.3299], ["Ge", 0.0014, 0.9986, 0.2817], ["Ge", 0.2486, 0.2514, 0.2817], ["Ge", 0.0014, 0.4986, 0.2817], ["Ge", 0.2486, 0.7514, 0.2817], ["Ge", 0.5014, 0.9986, 0.2817], ["Ge", 0.7486, 0.2514, 0.2817], ["Ge", 0.5014, 0.4986, 0.2817], ["Ge", 0.7486, 0.7514, 0.2817], ["Ge", 0.3736, 0.1236, 0.2346], ["Ge", 0.3736, 0.6236, 0.2346], ["Ge", 0.8736, 0.1236, 0.2346], ["Ge", 0.8736, 0.6236, 0.2346], ["Si", 0.1264, 0.3764, 0.2346], ["Si", 0.1264, 0.8764, 0.2346], ["Si", 0.6264, 0.3764, 0.2346], ["Si", 0.6264, 0.8764, 0.2346], ["Si", 0.2486, 0.9986, 0.1885], ["Si", 0.2486, 0.4986, 0.1885], ["Si", 0.7486, 0.9986, 0.1885], ["Si", 0.7486, 0.4986, 0.1885], ["Ge", 0.0014, 0.2514, 0.1885], ["Ge", 0.0014, 0.7514, 0.1885], ["Ge", 0.5014, 0.2514, 0.1885], ["Ge", 0.5014, 0.7514, 0.1885], ["Ge", 0.1264, 0.1236, 0.1414], ["Ge", 0.3736, 0.3764, 0.1414], ["Ge", 0.1264, 0.6236, 0.1414], ["Ge", 0.3736, 0.8764, 0.1414], ["Ge", 0.6264, 0.1236, 0.1414], ["Ge", 0.8736, 0.3764, 0.1414], ["Ge", 0.6264, 0.6236, 0.1414], ["Ge", 0.8736, 0.8764, 0.1414], ["Ge", 0.9982, 0.0057, 0.0933], ["Ge", 0.2532, 0.2531, 0.0907], ["Ge", 0.0082, 0.4948, 0.0917], ["Ge", 0.2474, 0.7507, 0.094], ["Ge", 0.4998, 0.0078, 0.0918], ["Ge", 0.7463, 0.2559, 0.0901], ["Ge", 0.5, 0.5028, 0.0918], ["Ge", 0.7517, 0.7491, 0.0946], ["Ge", 0.3847, 0.139, 0.0401], ["Ge", 0.3652, 0.6229, 0.0449], ["Ge", 0.8729, 0.1287, 0.0427], ["Ge", 0.8834, 0.6266, 0.0489], ["Si", 0.1387, 0.3822, 0.0417], ["Si", 0.139, 0.892, 0.0507], ["Si", 0.6329, 0.3942, 0.0431], ["Si", 0.6347, 0.8831, 0.051], ["Si", 0.2463, 0.0169, 0.0], ["Si", 0.2787, 0.4814, 0.9916], ["Si", 0.7768, 0.9693, 0.0024], ["Si", 0.7568, 0.525, 0.9994], ["Ge", 0.0295, 0.234, 0.9978], ["Ge", 0.0025, 0.7746, 0.0083], ["Ge", 0.5031, 0.2857, 0.9909], ["Ge", 0.4755, 0.788, 0.0115], ["O", 0.9906, 0.5759, 0.6958], ["O", 0.4044, 0.2308, 0.6573], ["O", 0.1485, 0.7758, 0.6499], ["O", 0.0216, 0.0454, 0.625], ["Hf", 0.1398, 0.1849, 0.6365], ["O", 0.7756, 0.2561, 0.5269], ["Al", 0.1236, 0.4069, 0.573], ["O", 0.8428, 0.9046, 0.6502], ["O", 0.5082, 0.6258, 0.7157], ["O", 0.6477, 0.9248, 0.7749], ["Hf", 0.9899, 0.1648, 0.8781], ["O", 0.4217, 0.4073, 0.7382], ["O", 0.1384, 0.6473, 0.4993], ["O", 0.6426, 0.5983, 0.4768], ["O", 0.8823, 0.0643, 0.8401], ["O", 0.2033, 0.5735, 0.8369], ["O", 0.5802, 0.041, 0.6186], ["O", 0.2206, 0.5437, 0.9475], ["O", 0.7286, 0.5374, 0.6855], ["Al", 0.5816, 0.4888, 0.7209], ["O", 0.3087, 0.1897, 0.7555], ["O", 0.38, 0.012, 0.8673], ["O", 0.1229, 0.1524, 0.495], ["O", 0.1954, 0.4114, 0.7779], ["O", 0.7827, 0.5218, 0.8753], ["O", 0.3359, 0.2291, 0.8383], ["O", 0.5594, 0.1426, 0.7883], ["O", 0.5556, 0.8608, 0.8791], ["Hf", 0.1598, 0.6448, 0.898], ["O", 0.0039, 0.5523, 0.8835], ["Hf", 0.4556, 0.6759, 0.6563], ["O", 0.3802, 0.7167, 0.796], ["Al", 0.6211, 0.0598, 0.7425], ["O", 0.1315, 0.1137, 0.997], ["O", 0.2125, 0.3205, 0.6857], ["Hf", 0.772, 0.7464, 0.666], ["O", 0.725, 0.1169, 0.7024], ["O", 0.0198, 0.3004, 0.5994], ["O", 0.5492, 0.3916, 0.6727], ["O", 0.1016, 0.5455, 0.6048], ["O", 0.9727, 0.3895, 0.7581], ["Hf", 0.8612, 0.5325, 0.7363], ["O", 0.6001, 0.3268, 0.8461], ["O", 0.8084, 0.2533, 0.8949], ["O", 0.2228, 0.6524, 0.7343], ["O", 0.0133, 0.268, 0.9379], ["O", 0.7426, 0.3105, 0.6435], ["Hf", 0.8897, 0.067, 0.6779], ["O", 0.3924, 0.8174, 0.6092], ["Hf", 0.8437, 0.3066, 0.5865], ["Hf", 0.5574, 0.8762, 0.5874], ["Hf", 0.8951, 0.4074, 0.9083], ["O", 0.3444, 0.8467, 0.497], ["O", 0.0024, 0.8109, 0.5678], ["Al", 0.3587, 0.1304, 0.7038], ["O", 0.8524, 0.6619, 0.6188], ["O", 0.3563, 0.2311, 0.5158], ["Hf", 0.4532, 0.2936, 0.7986], ["O", 0.7514, 0.465, 0.5839], ["Hf", 0.1486, 0.6095, 0.6684], ["O", 0.9356, 0.5935, 0.7965], ["Hf", 0.5952, 0.1917, 0.6536], ["Hf", 0.2601, 0.0805, 0.8136], ["Hf", 0.0954, 0.9093, 0.9121], ["Hf", 0.3229, 0.5539, 0.7805], ["Hf", 0.6281, 0.7057, 0.9134], ["O", 0.9432, 0.0166, 0.5208], ["O", 0.6866, 0.6205, 0.9687], ["Al", 0.67, 0.4576, 0.6377], ["O", 0.0401, 0.7803, 0.8686], ["Hf", 0.0575, 0.4695, 0.8157], ["O", 0.3865, 0.9691, 0.7833], ["Hf", 0.8823, 0.6865, 0.8528], ["Hf", 0.7825, 0.9738, 0.8936], ["Hf", 0.9932, 0.9755, 0.7935], ["Hf", 0.376, 0.1969, 0.5784], ["Hf", 0.6611, 0.1065, 0.5531], ["O", 0.1598, 0.9131, 0.7845], ["O", 0.3253, 0.5362, 0.66], ["O", 0.0078, 0.3328, 0.8538], ["O", 0.2419, 0.3062, 0.5964], ["O", 0.879, 0.8698, 0.9935], ["O", 0.1236, 0.0435, 0.8632], ["O", 0.4925, 0.7602, 0.9517], ["O", 0.5558, 0.2385, 0.5848], ["O", 0.79, 0.7943, 0.8981], ["O", 0.8738, 0.8405, 0.8105], ["O", 0.646, 0.0791, 0.8703], ["Al", 0.7428, 0.7969, 0.7808], ["O", 0.3823, 0.9121, 0.991], ["O", 0.4557, 0.4736, 0.8144], ["O", 0.571, 0.2498, 0.9398], ["O", 0.2626, 0.7936, 0.8972], ["O", 0.8063, 0.6701, 0.527], ["O", 0.2368, 0.9878, 0.9439], ["O", 0.5058, 0.0814, 0.7041], ["O", 0.495, 0.0044, 0.5391], ["O", 0.1864, 0.3968, 0.5165], ["O", 0.7937, 0.721, 0.7328], ["O", 0.8097, 0.1292, 0.6003], ["Hf", 0.391, 0.894, 0.9193], ["O", 0.9489, 0.0129, 0.9198], ["Hf", 0.6354, 0.5814, 0.5497], ["O", 0.3826, 0.3892, 0.977], ["Hf", 0.6293, 0.5072, 0.8337], ["O", 0.7273, 0.9356, 0.5622], ["O", 0.6379, 0.1174, 0.4857], ["O", 0.0898, 0.1453, 0.7886], ["O", 0.572, 0.7415, 0.5477], ["O", 0.5437, 0.5858, 0.8833], ["Hf", 0.1152, 0.276, 0.7412], ["Al", 0.6495, 0.2321, 0.8897], ["Al", 0.3701, 0.3849, 0.6792], ["O", 0.0719, 0.7601, 0.9534], ["O", 0.7168, 0.0016, 0.9542], ["O", 0.9882, 0.4775, 0.5344], ["O", 0.0154, 0.1976, 0.6906], ["O", 0.8483, 0.4435, 0.9699], ["O", 0.929, 0.9882, 0.7343], ["O", 0.36, 0.8306, 0.6925], ["Hf", 0.262, 0.9064, 0.641], ["O", 0.508, 0.4747, 0.5245], ["O", 0.5642, 0.5707, 0.616], ["Hf", 0.9571, 0.6453, 0.5676], ["O", 0.707, 0.6849, 0.821], ["Hf", 0.2967, 0.8207, 0.7558], ["O", 0.2648, 0.0668, 0.6002], ["Hf", 0.5275, 0.9854, 0.8297], ["Hf", 0.906, 0.9541, 0.5801], ["O", 0.6831, 0.4718, 0.7667], ["O", 0.6082, 0.7889, 0.6476], ["O", 0.2355, 0.0509, 0.6837]]}, "structure_after_r2scan": {"lattice_angstrom": [[11.229, 0.0, 0.0], [0.0, 11.229, 0.0], [0.0, 0.0, 29.787]], "sites_fractional": [["Ge", 0.0182, 0.0281, 0.4692], ["Ge", 0.2433, 0.2187, 0.4653], ["Ge", 0.1109, 0.5043, 0.4922], ["Ge", 0.244, 0.7529, 0.4649], ["Ge", 0.4632, 0.9531, 0.4783], ["Ge", 0.731, 0.2278, 0.4668], ["Ge", 0.5112, 0.4983, 0.4648], ["Ge", 0.7603, 0.6997, 0.4664], ["Ge", 0.3765, 0.0978, 0.4224], ["Ge", 0.3716, 0.6206, 0.4224], ["Ge", 0.8764, 0.1256, 0.421], ["Ge", 0.9046, 0.5854, 0.4233], ["Si", 0.14, 0.3808, 0.4266], ["Si", 0.1174, 0.8771, 0.4222], ["Si", 0.6256, 0.3675, 0.4199], ["Si", 0.6317, 0.8653, 0.4334], ["Si", 0.2437, 0.992, 0.3753], ["Si", 0.2504, 0.4983, 0.376], ["Si", 0.7443, 0.9943, 0.3797], ["Si", 0.7504, 0.4989, 0.3765], ["Ge", 0.0047, 0.2598, 0.3786], ["Ge", 0.9934, 0.7454, 0.3776], ["Ge", 0.4964, 0.2408, 0.3773], ["Ge", 0.5066, 0.7528, 0.3795], ["Ge", 0.1264, 0.1236, 0.3299], ["Ge", 0.3736, 0.3764, 0.3299], ["Ge", 0.1264, 0.6236, 0.3299], ["Ge", 0.3736, 0.8764, 0.3299], ["Ge", 0.6264, 0.1236, 0.3299], ["Ge", 0.8736, 0.3764, 0.3299], ["Ge", 0.6264, 0.6236, 0.3299], ["Ge", 0.8736, 0.8764, 0.3299], ["Ge", 0.0014, 0.9986, 0.2817], ["Ge", 0.2486, 0.2514, 0.2817], ["Ge", 0.0014, 0.4986, 0.2817], ["Ge", 0.2486, 0.7514, 0.2817], ["Ge", 0.5014, 0.9986, 0.2817], ["Ge", 0.7486, 0.2514, 0.2817], ["Ge", 0.5014, 0.4986, 0.2817], ["Ge", 0.7486, 0.7514, 0.2817], ["Ge", 0.3736, 0.1236, 0.2346], ["Ge", 0.3736, 0.6236, 0.2346], ["Ge", 0.8736, 0.1236, 0.2346], ["Ge", 0.8736, 0.6236, 0.2346], ["Si", 0.1264, 0.3764, 0.2346], ["Si", 0.1264, 0.8764, 0.2346], ["Si", 0.6264, 0.3764, 0.2346], ["Si", 0.6264, 0.8764, 0.2346], ["Si", 0.2486, 0.9986, 0.1885], ["Si", 0.2486, 0.4986, 0.1885], ["Si", 0.7486, 0.9986, 0.1885], ["Si", 0.7486, 0.4986, 0.1885], ["Ge", 0.0014, 0.2514, 0.1885], ["Ge", 0.0014, 0.7514, 0.1885], ["Ge", 0.5014, 0.2514, 0.1885], ["Ge", 0.5014, 0.7514, 0.1885], ["Ge", 0.1264, 0.1236, 0.1414], ["Ge", 0.3736, 0.3764, 0.1414], ["Ge", 0.1264, 0.6236, 0.1414], ["Ge", 0.3736, 0.8764, 0.1414], ["Ge", 0.6264, 0.1236, 0.1414], ["Ge", 0.8736, 0.3764, 0.1414], ["Ge", 0.6264, 0.6236, 0.1414], ["Ge", 0.8736, 0.8764, 0.1414], ["Ge", 0.9963, 0.006, 0.0933], ["Ge", 0.2519, 0.2521, 0.091], ["Ge", 0.0049, 0.4959, 0.0924], ["Ge", 0.2459, 0.7511, 0.0942], ["Ge", 0.4974, 0.0078, 0.0923], ["Ge", 0.7451, 0.2557, 0.0907], ["Ge", 0.4981, 0.5028, 0.0925], ["Ge", 0.75, 0.7496, 0.095], ["Ge", 0.378, 0.1329, 0.0398], ["Ge", 0.3618, 0.6206, 0.0448], ["Ge", 0.868, 0.1271, 0.0422], ["Ge", 0.8761, 0.6229, 0.0484], ["Si", 0.1318, 0.3789, 0.0426], ["Si", 0.1325, 0.8876, 0.0501], ["Si", 0.626, 0.3894, 0.0437], ["Si", 0.6295, 0.8806, 0.0507], ["Si", 0.2381, 0.0112, 0.9995], ["Si", 0.271, 0.4767, 0.9938], ["Si", 0.7709, 0.9675, 0.0029], ["Si", 0.7465, 0.5197, 0.0003], ["Ge", 0.025, 0.2301, 0.9982], ["Ge", 0.9932, 0.7714, 0.0089], ["Ge", 0.4941, 0.2818, 0.9926], ["Ge", 0.4707, 0.7848, 0.0116], ["O", 0.9744, 0.5755, 0.698], ["O", 0.3888, 0.226, 0.6597], ["O", 0.1323, 0.7722, 0.6524], ["O", 0.0099, 0.0396, 0.6246], ["Hf", 0.1272, 0.1795, 0.6366], ["O", 0.7669, 0.2521, 0.5269], ["Al", 0.1195, 0.4112, 0.5771], ["O", 0.8292, 0.8991, 0.6502], ["O", 0.501, 0.6232, 0.713], ["O", 0.6316, 0.9161, 0.7748], ["Hf", 0.9753, 0.1576, 0.8788], ["O", 0.4056, 0.4056, 0.7383], ["O", 0.1373, 0.6639, 0.4972], ["O", 0.6357, 0.6001, 0.476], ["O", 0.869, 0.0551, 0.8404], ["O", 0.1865, 0.5628, 0.839], ["O", 0.5719, 0.0376, 0.6181], ["O", 0.2096, 0.5366, 0.9496], ["O", 0.7173, 0.5262, 0.6856], ["Al", 0.5667, 0.4832, 0.7204], ["O", 0.296, 0.1827, 0.7559], ["O", 0.3644, 0.9984, 0.8668], ["O", 0.1212, 0.1371, 0.4884], ["O", 0.1789, 0.4013, 0.7795], ["O", 0.7651, 0.5132, 0.8764], ["O", 0.3249, 0.2156, 0.8388], ["O", 0.545, 0.1339, 0.7879], ["O", 0.5468, 0.8537, 0.8784], ["Hf", 0.1443, 0.635, 0.9005], ["O", 0.987, 0.5455, 0.8849], ["Hf", 0.4434, 0.6698, 0.6546], ["O", 0.367, 0.7068, 0.7965], ["Al", 0.6066, 0.0514, 0.7421], ["O", 0.13, 0.1138, 0.9938], ["O", 0.1955, 0.3183, 0.6869], ["Hf", 0.7564, 0.7425, 0.6662], ["O", 0.7094, 0.1116, 0.7021], ["O", 0.0102, 0.2992, 0.5991], ["O", 0.5354, 0.386, 0.6725], ["O", 0.0807, 0.5429, 0.6098], ["O", 0.9569, 0.3825, 0.7583], ["Hf", 0.8448, 0.526, 0.7369], ["O", 0.587, 0.3171, 0.8463], ["O", 0.7942, 0.2439, 0.8955], ["O", 0.2076, 0.6427, 0.7365], ["O", 0.0006, 0.2619, 0.9382], ["O", 0.7262, 0.3022, 0.6418], ["Hf", 0.8737, 0.0614, 0.6769], ["O", 0.3787, 0.8153, 0.6093], ["Hf", 0.8347, 0.301, 0.5863], ["Hf", 0.5433, 0.8744, 0.5866], ["Hf", 0.8794, 0.3996, 0.9092], ["O", 0.3451, 0.8502, 0.4945], ["O", 0.9884, 0.8023, 0.5702], ["Al", 0.3453, 0.1227, 0.7044], ["O", 0.831, 0.6568, 0.6188], ["O", 0.3357, 0.2263, 0.5137], ["Hf", 0.4377, 0.2838, 0.7984], ["O", 0.7452, 0.4604, 0.5837], ["Hf", 0.1333, 0.6066, 0.6711], ["O", 0.9189, 0.5847, 0.7975], ["Hf", 0.5775, 0.1873, 0.6538], ["Hf", 0.2453, 0.0704, 0.8133], ["Hf", 0.0812, 0.9008, 0.9115], ["Hf", 0.3053, 0.5446, 0.7838], ["Hf", 0.617, 0.6961, 0.9127], ["O", 0.9408, 0.0064, 0.5198], ["O", 0.6765, 0.613, 0.9685], ["Al", 0.6584, 0.4509, 0.637], ["O", 0.027, 0.7729, 0.8679], ["Hf", 0.0409, 0.4614, 0.8165], ["O", 0.3712, 0.9595, 0.783], ["Hf", 0.8684, 0.6797, 0.8534], ["Hf", 0.7678, 0.9664, 0.8939], ["Hf", 0.9772, 0.9672, 0.7929], ["Hf", 0.3595, 0.1939, 0.5753], ["Hf", 0.6506, 0.104, 0.5526], ["O", 0.1434, 0.9027, 0.7839], ["O", 0.3111, 0.5322, 0.66], ["O", 0.9903, 0.3254, 0.8541], ["O", 0.2303, 0.3007, 0.5988], ["O", 0.8723, 0.8681, 0.9934], ["O", 0.11, 0.0364, 0.8633], ["O", 0.4847, 0.7544, 0.9515], ["O", 0.5379, 0.2323, 0.5844], ["O", 0.7788, 0.7873, 0.8991], ["O", 0.8582, 0.8313, 0.8101], ["O", 0.6303, 0.0722, 0.8709], ["Al", 0.7254, 0.7876, 0.7813], ["O", 0.375, 0.9069, 0.9904], ["O", 0.4381, 0.4617, 0.8162], ["O", 0.5581, 0.2453, 0.9406], ["O", 0.2493, 0.7809, 0.8979], ["O", 0.7973, 0.6662, 0.5261], ["O", 0.2249, 0.9748, 0.9438], ["O", 0.4912, 0.0711, 0.7037], ["O", 0.4866, 0.0039, 0.5373], ["O", 0.2108, 0.4405, 0.5304], ["O", 0.7763, 0.7131, 0.7333], ["O", 0.8023, 0.1237, 0.5995], ["Hf", 0.3776, 0.8823, 0.9193], ["O", 0.9362, 0.0052, 0.9199], ["Hf", 0.6299, 0.5798, 0.5491], ["O", 0.3747, 0.3855, 0.9785], ["Hf", 0.6124, 0.4971, 0.8346], ["O", 0.716, 0.9334, 0.561], ["O", 0.6323, 0.113, 0.4847], ["O", 0.0755, 0.1357, 0.7878], ["O", 0.5605, 0.7376, 0.5484], ["O", 0.5268, 0.579, 0.8833], ["Hf", 0.0973, 0.2693, 0.7413], ["Al", 0.6355, 0.224, 0.8906], ["Al", 0.3529, 0.3804, 0.6798], ["O", 0.056, 0.7508, 0.9529], ["O", 0.7092, 0.9988, 0.9547], ["O", 0.9893, 0.4822, 0.5327], ["O", 0.0004, 0.1911, 0.6902], ["O", 0.8362, 0.4361, 0.9708], ["O", 0.9114, 0.9844, 0.7343], ["O", 0.3435, 0.8227, 0.6927], ["Hf", 0.2467, 0.9011, 0.6414], ["O", 0.5084, 0.4698, 0.523], ["O", 0.5544, 0.5641, 0.6154], ["Hf", 0.9416, 0.6379, 0.5689], ["O", 0.6915, 0.6774, 0.8224], ["Hf", 0.2822, 0.8111, 0.7562], ["O", 0.2535, 0.0628, 0.6002], ["Hf", 0.5134, 0.9777, 0.8299], ["Hf", 0.895, 0.9489, 0.5788], ["O", 0.6642, 0.4665, 0.7673], ["O", 0.5948, 0.7856, 0.6461], ["O", 0.2212, 0.0456, 0.684]]}, "definitions": "The barrier for holes is the channel's valence edge less the insulator's, and that for electrons is the insulator's conduction edge less the channel's. By our own rule, the glass's valence edge passes over one filled level for every 20 anions, which in oxides usually puts it 0.2 to 0.7 eV under the highest, and with nitrogen can put it further. Its conduction edge passes over up to as many empty levels that are spread over fewer than ten atoms.", "run_times": ["r²SCAN and HSE06 on the channel's crystal in our DFT code (8 atoms): 227 s on 16 vCPUs (AMD EPYC).", "melt, quench and vibrations of the glass with PET-MAD, 6 runs (116 atoms): 1,861 to 2,797 s each on 4 vCPUs (AMD EPYC).", "r²SCAN relaxation of the glass in our DFT code, 6 runs (116 atoms): 190 to 754 s each on 16 vCPUs (AMD EPYC, Intel Xeon).", "levels of the glass in our DFT code, once with HSE06 and twice with dielectric-dependent PBE0, 6 runs (116 atoms): 586 to 992 s each on 16 vCPUs (AMD EPYC, Intel Xeon).", "melt and quench of the insulator on the channel with PET-MAD, 10 runs (220 atoms): 720 to 1,123 s each on 16 vCPUs (AMD EPYC, Intel Xeon).", "r²SCAN relaxation of the stack in our DFT code, 10 runs (220 atoms): 225 to 613 s each on 16 vCPUs (Intel Xeon)."]}